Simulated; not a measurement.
{"formula": "C6H12Li2O12S2", "space_group": "P-1", "property": "refractive index and optical absorption", "method": {"name": "r²SCAN+rVV10 by independent particles, moved to HSE06's gap, without excitons, local fields, phonons or spin–orbit coupling", "program": "dft", "known_error": "In our tests on 54 crystals with direct gaps over 1.2 eV, it missed the refractive index measured below the gap by 3% on average, while Abbe numbers were about a quarter too high, and absorption near the edge was often only half the measured."}, "notes": ["Local fields would lower the index and the absorption most for light polarised perpendicular to its chains.", "Coordinates of k are in the reciprocal axes of the conventional cell.", "The remaining notes are on the crystal's structure and ground state.", "The gap in r²SCAN+rVV10 is typically 20 to 30% too narrow, by our tests."], "caution": "Some of these results are doubtful; see the notes after them.", "structure": {"cell": {"a": 6.196, "b": 7.092, "c": 8.088, "alpha": 72.7, "beta": 69.34, "gamma": 66.55}, "sites": [["Li", "2i", 0.1975, 0.318, 0.0997], ["H", "2i", 0.0928, 0.0071, 0.3101], ["H", "2i", 0.1787, 0.0953, 0.4203], ["H", "2i", 0.2849, 0.6739, 0.8733], ["H", "2i", 0.3489, 0.6967, 0.0837], ["H", "2i", 0.3609, 0.9042, 0.9478], ["H", "2i", 0.4679, 0.2195, 0.3959], ["C", "2i", 0.3409, 0.3938, 0.6075], ["C", "2i", 0.3581, 0.5504, 0.6691], ["C", "2i", 0.4816, 0.3425, 0.4407], ["O", "2i", 0.1084, 0.5684, 0.2243], ["O", "2i", 0.1454, 0.1112, 0.6552], ["O", "2i", 0.2026, 0.0796, 0.2992], ["O", "2i", 0.1996, 0.1686, 0.9173], ["O", "2i", 0.2183, 0.5919, 0.8348], ["O", "2i", 0.4336, 0.751, 0.9633], ["S", "2i", 0.1301, 0.2664, 0.7476]], "relaxed_in": "r²SCAN+rVV10", "starting_structure": "a measured one from the Crystallography Open Database"}, "values": {"refractive_index_at_long_wavelengths": 1.69, "electronic_permittivity": 2.85, "refractive_index_at_589_nm": 1.72, "refractive_index_at_589_nm_by_polarisation": {"at 48° from a": 1.55, "at 19° from b": 1.79, "at 46° from c": 1.81}, "birefringence_at_long_wavelengths": 0.23, "birefringence_at_589_nm": 0.261, "abbe_number": 27, "onset_of_direct_absorption_at_1_per_μm_eV": 4.37, "onset_above_band_gap_eV": 0.07, "onset_of_direct_absorption_at_10_per_μm_eV": 4.37, "direct_absorption_at_589_nm_per_μm": 0, "efficiency_of_an_ideal_solar_cell_0.5_μm_thick_by_direct_absorption_percent": 0.0}, "ground_state": {"method": "r²SCAN+rVV10", "program": "dft", "energy_above_hull_meV_per_atom": 104, "magnetic_order": "none"}, "notes_on_the_results": {"notes": ["Every transition is moved up by 0.82 eV, which makes the least direct gap 4.37 eV, as in HSE06. The band gap in HSE06 is 4.30 eV, and without phonons nothing is absorbed between the two.", "The transition across r²SCAN+rVV10's least direct gap, at the zone-boundary point k = (0, 0.5, 0.5), is weak: its Kane energy 2|p|²/m is 0.75 eV, as a mean over polarisations. The first transition at that point whose mean Kane energy is 1 eV or more lies 1.17 eV higher. But absorption is strong just above that gap, so the transition across the least direct gap doesn't describe the edge.", "Some polarisation reaches 1 per μm at 4.37 eV, but from 4.66 to 5.38 eV none does, and only at 6.06 eV do they all. The first polarisation lies at 18° from b and the last at 45° from c, 88° apart. In between, the strongest absorption falls back to 0.00 per μm, at 4.70 eV.", "Up to 11 eV, the mean ε₂, smoothed, has peaks of 6.8 at 5.6 eV, 0.43 at 6.1 eV, 2.2 at 6.7 eV and 0.29 at 7.2 eV.", "A weaker band lies below the main absorption, and the onset at 1 per μm may be either's.", "The onsets share the error of HSE06's gap. In our tests on crystals other than halides to which it gave 4 to 6 eV, HSE06 missed 14 measured band gaps by 0.4 eV on average, nearly always too narrow, and 28 edges of absorption by as much, either way.", "The remaining notes are on the crystal's structure and ground state.", "Its volume ends 6% smaller than in the measured structure from which it began. The calculation leaves out thermal and zero-point expansion."]}, "run_times": {"this_property": ["HSE06 single point with band energies (34 atoms, 18 k-points, bands at 7 k-points): 21 s on 16 vCPUs (AMD EPYC).", "r²SCAN+rVV10 single point with independent-particle optics, 2 runs (34 atoms, 60 k-points): 18 s (1 k-point for the optics, 50 empty bands) and 2.6 min (77 empty bands) on 16 vCPUs (AMD EPYC).", "Together these used 53 vCPU-minutes."]}}